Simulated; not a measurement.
{"formula": "Ag2Te4O11", "space_group": "P-1", "property": "refractive index and optical absorption", "method": {"name": "r²SCAN by independent particles, moved to HSE06's gap, without excitons, local fields, phonons or spin–orbit coupling", "program": "dft", "known_error": "In our tests on 54 crystals with direct gaps over 1.2 eV, it missed the refractive index measured below the gap by 3% on average, while Abbe numbers were about a quarter too high, and absorption near the edge was often only half the measured."}, "notes": ["If p, d or f levels of Te form a band edge, spin–orbit coupling mixes them, which can brighten a weak or forbidden transition, though not one that parity forbids, and can shrink the spread between polarisations.", "The onsets share the error of HSE06's gap. In our tests on 80 compounds of Cu or Ag, HSE06 missed the measured gap by 0.35 eV on average, and was usually too narrow.", "Coordinates of k are in the reciprocal axes of the conventional cell.", "The remaining notes are on the crystal's structure and ground state.", "r²SCAN puts Cu's and Ag's filled d levels too high, so such a compound's gap is typically 0.8 to 1.5 eV too narrow, and can close."], "values": {"refractive_index_at_long_wavelengths": 2.21, "electronic_permittivity": 4.86, "refractive_index_at_589_nm": 2.31, "refractive_index_at_589_nm_by_polarisation": {"at 22° from c": 2.26, "at 21° from b": 2.3, "at 13° from a": 2.38}, "birefringence_at_long_wavelengths": 0.099, "birefringence_at_589_nm": 0.119, "abbe_number": 12, "onset_of_direct_absorption_at_1_per_μm_eV": 2.96, "onset_above_band_gap_eV": 0.16, "onset_of_direct_absorption_at_10_per_μm_eV": 3.22, "direct_absorption_at_589_nm_per_μm": 0, "efficiency_of_an_ideal_solar_cell_0.5_μm_thick_by_direct_absorption_percent": 4.7}, "structure": {"cell": {"a": 7.303, "b": 7.401, "c": 9.671, "alpha": 95.39, "beta": 93.33, "gamma": 119.51}, "sites": [["Ag", "2i", 0.0106, 0.3239, 0.1489], ["Ag", "2i", 0.2302, 0.2207, 0.4883], ["Te", "2i", -0.0041, 0.181, 0.8285], ["Te", "2i", 0.2247, 0.7145, 0.4985], ["Te", "2i", 0.4862, 0.6876, 0.8102], ["Te", "2i", 0.4892, 0.1921, 0.8135], ["O", "2i", 0.0592, 0.8013, 0.3625], ["O", "2i", 0.079, 0.4402, 0.3991], ["O", "2i", 0.2048, 0.1067, 0.7412], ["O", "2i", 0.2151, 0.5031, 0.8612], ["O", "2i", 0.2324, 0.1339, 0.235], ["O", "2i", 0.2297, 0.7325, 0.123], ["O", "2i", 0.3866, 0.8908, 0.7995], ["O", "2i", 0.3923, 0.1825, 0.9971], ["O", "2i", 0.3938, 0.5932, 0.6152], ["O", "2i", 0.4109, 0.5079, 0.1687], ["O", "2i", 0.4656, 0.8118, 0.3811]], "relaxed_in": "r²SCAN", "starting_structure": "a calculated one from the Materials Project"}, "ground_state": {"method": "r²SCAN", "program": "dft", "energy_above_hull_meV_per_atom": 0, "magnetic_order": "none"}, "notes_on_the_results": {"notes": ["Every transition is moved up by 0.96 eV, which makes the least direct gap 2.95 eV, as in HSE06. The band gap in HSE06 is 2.81 eV, and without phonons nothing is absorbed between the two.", "The transition across r²SCAN's least direct gap, at a point near k = (−0.5, 0.06, 0.04), is weak: its Kane energy 2|p|²/m is 0.15 eV, as a mean over polarisations. No transition at that point up to 3.0 eV higher has a mean Kane energy of 1 eV.", "Some polarisation reaches 1 per μm at 2.95 eV, and at 3.05 eV all of them do, a spread of 0.10 eV. The first polarisation lies at 38° from a and the last at 20° from c, 82° apart.", "Up to 10 eV, the mean ε₂, smoothed, has a peak of 3.3 at 4.9 eV.", "Sunlight (AM1.5G) offers 3.1 mA/cm² above the band gap of 2.81 eV, of which a film 500 nm thick on a mirror, with no reflection at its front, absorbs 2.1 by direct transitions. With only the radiative loss of a perfect absorber with that gap, a film's efficiency would be 4.7%."]}, "run_times": {"this_property": ["HSE06 single point with band energies (34 atoms, 24 k-points, bands at 10 k-points): 36 s on 32 vCPUs (AMD EPYC).", "r²SCAN single point with independent-particle optics, 2 runs (34 atoms, 48 k-points): 30 s (1 k-point for the optics, 48 empty bands) and 24 min (98 empty bands) on 16 vCPUs (AMD EPYC).", "Together these used 6.9 vCPU-hours."]}}